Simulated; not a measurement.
{"formula": "Sr2ZnReO6", "space_group": "I4/m", "property": "magnetic moments under pressure", "method": {"name": "r²SCAN, from cells of slightly less and more volume with the shape and atoms relaxed, at 0 K", "program": "dft", "known_error": "In our tests of r²SCAN on three strongly magnetic metals, the net moment's fall with pressure was within 12% of the measured one in two of them, but three times too small in YFe₂, and in 29 crystals whose d ln m/d ln V was 1 or more, another meta-GGA found no magnetic order in half, and typically differed by a factor of two in the rest."}, "notes": ["The values leave out spin–orbit coupling.", "The remaining notes are on the crystal's structure and ground state.", "Without a U, r²SCAN can turn an insulating oxide or halide with moments into a metal.", "The magnetic orders were compared without spin–orbit coupling, which is strong on Re, and can change which is lowest.", "r²SCAN can give a metal moments that are too large, or that the real one lacks, and can choose the wrong order."], "caution": "Some of these results are doubtful; see the notes after them.", "values": {"log_moment_slope_with_log_volume": 0.08, "hydrostatic_bulk_modulus_GPa": 151}, "structure": {"cell": {"a": 5.538, "c": 8.071}, "sites": [["Sr", "4d", 0, 0.5, 0.25], ["Zn", "2a", 0, 0, 0], ["Re", "2b", 0, 0, 0.5], ["O", "4e", 0, 0, 0.2596], ["O", "8h", 0.219, 0.3023, 0]], "relaxed_in": "r²SCAN", "starting_structure": "a measured one from the Crystallography Open Database"}, "ground_state": {"method": "r²SCAN", "program": "dft", "energy_above_hull_meV_per_atom": 19, "magnetic_order": "ferromagnetic"}, "notes_on_the_results": {"notes": ["With 2% less and more volume (steps of 0.02 in ln V), and the shape and atoms relaxed, in the same magnetic order, the pressure changes by +3.16 and −2.88 GPa, which is a bulk modulus of 151 GPa. Each 1% of volume changes a by 0.36% and c by 0.27%.", "The integral of the spin density's size, which is 0.11 μB per atom, changes by −0.14% when squeezed and by +0.18% when stretched, so d ln m/d ln V is 0.08. The net moment doesn't change.", "Its elastic constants didn't settle whether the structure is mechanically stable, and these results are for it with its symmetry kept.", "The remaining notes are on the crystal's structure and ground state.", "A distortion to a lower symmetry strains the crystal by up to 0.4% and shifts atoms by up to 0.01 Å, which is averaged out in the structure that is given."]}, "run_times": {"this_property": ["r²SCAN relaxation in a fixed cell, 7 runs (10 atoms, 9×9×9 k-mesh, spin-polarised): from 27 s (2 steps) to 57 s (6 steps) on 16 vCPUs (AMD EPYC), summing to 5.1 min."]}}